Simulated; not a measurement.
{"formula": "Nd2Fe15Co2", "space_group": "R-3m", "property": "plasma frequency and Fermi velocity", "method": {"name": "r²SCAN", "program": "Our DFT code and BoltzTraP2 26.3.1", "known_error": "In our tests on 28 metals, its plasma frequencies missed the measured ones by 13% in the median and were mostly too high, most of all in the magnets Fe and FeSn, at 1.7 and 2.6 times the measured."}, "notes": ["BoltzTraP2 interpolated the bands from 1794 irreducible k-points. The sums over the Fermi surface are at 300 K, without spin–orbit coupling. The plasma frequency is Drude's, unscreened. All electrons are taken to have one mean free path λ, which isn't calculated. Correlations that make electrons heavier are left out.", "These are the figures of the magnetic order that is given, and can change much with that order.", "The remaining notes are on the crystal's structure and ground state.", "Nd is calculated as trivalent, with its 4f electrons held in the core, so their moment and levels are left out. Its PAW file is pslibrary's, regenerated with an added f projector that was set by agreement with VASP.", "r²SCAN puts the magnetic metals Cr, Fe and Co too low in energy beside many of their compounds, so one that has been made can seem unstable, most of all where that element is among its competing phases.", "r²SCAN can give a metal moments that are too large, or that the real one lacks, and can choose the wrong order."], "values": {"plasma_frequency_eV": 3.35, "rms_fermi_velocity_1e5_m_per_s": 3.07, "resistivity_times_mean_free_path_1e-16_ohm_m2": 17.8, "lowest_plasma_frequency_eV": 3.32, "highest_plasma_frequency_eV": 3.41, "resistivity_times_mean_free_path_along_best_axis_1e-16_ohm_m2": 15.9, "resistivity_times_mean_free_path_along_worst_axis_1e-16_ohm_m2": 18.9, "spin_polarisation_of_current_percent": 67}, "structure": {"cell": {"a": 8.582, "c": 12.562}, "sites": [["Nd", "6c", 0, 0, 0.3401], ["Fe", "9d", 0.5, 0, 0.5], ["Fe", "18f", 0.2916, 0, 0], ["Fe", "18h", 0.1637, 0.8363, 0.1749], ["Co", "6c", 0, 0, 0.0925]], "relaxed_in": "r²SCAN", "starting_structure": "a calculated one from the Materials Project"}, "ground_state": {"method": "r²SCAN", "program": "our DFT code", "energy_above_hull_meV_per_atom": 110, "magnetic_order_without_4f_moments": "ferromagnetic"}, "notes_on_the_results": {"notes": ["The plasma frequency is 3.32 eV in the ab plane and 3.41 along c, with a root mean square of 3.35.", "The resistivity times λ is 18.9 × 10⁻¹⁶ Ω m² in the ab plane and 15.9 along c, with a harmonic mean of 17.8.", "The mean plasma frequency is 3.06 eV for the majority spin and 1.37 eV for the minority spin, which add in squares. In these sums the two spins have 0.15 and 0.50 states per eV and atom, with root-mean-square velocities of 5.84 and 1.42 × 10⁵ m/s. With one relaxation time, the current's spin polarisation is 67%, in favour of the majority spin."]}, "run_times": {"this_property": ["Our DFT code, r²SCAN single point with band energies, 23 runs (19 atoms, 400 k-points, spin-polarised): from 37 s (bands at 44 k-points) to 99 s (bands at 224 k-points) on 16 vCPUs, summing to 27 min.", "BoltzTraP2, band interpolation and Boltzmann transport, 5 runs (19 atoms): from 7 s (18 bands, 44 irreducible k-points) to 30 s (20 bands, 1,794 irreducible k-points) on 4 vCPUs (AMD EPYC), summing to 71 s.", "Together these used 7.4 vCPU-hours."]}}